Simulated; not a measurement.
{"formula": "NaLaMgTeO6", "space_group": "P2_1/m", "property": "elastic stiffness", "method": {"name": "r²SCAN, from the stresses under small strains with the atoms relaxed, at 0 K", "program": "dft", "known_error": "In our tests of r²SCAN on semiconductors and insulators without moments, the bulk modulus was typically 6% from the measured one (167 crystals), and the shear modulus 4%, mostly too high (57)."}, "notes": ["The values leave out spin–orbit coupling.", "The remaining notes are on the crystal's structure and ground state.", "The gap in r²SCAN is typically 20 to 30% too narrow, by our tests."], "caution": "Some of these results are doubtful; see the notes after them.", "values": {"bulk_modulus_GPa": null, "shear_modulus_GPa": null, "young_modulus_GPa": null, "poisson_ratio": null, "elastically_stable": null, "elastic_constants_GPa": null, "density_g_per_cm3": 5.61}, "structure": {"cell": {"a": 5.569, "b": 5.542, "c": 7.86, "beta": 90.29}, "sites": [["Na", "2e", 0.2364, 0.25, 0.4993], ["La", "2e", 0.2451, 0.25, 0.0012], ["Mg", "2e", 0.7484, 0.25, 0.2682], ["Te", "2e", 0.7445, 0.25, 0.7434], ["O", "2e", 0.6695, 0.25, 0.5132], ["O", "2e", 0.8069, 0.25, 0.9931], ["O", "4f", 0.0162, 0.5051, 0.2662], ["O", "4f", 0.4951, 0.509, 0.2008]], "relaxed_in": "r²SCAN", "starting_structure": "a calculated one from the Materials Project"}, "ground_state": {"method": "r²SCAN", "program": "dft", "energy_above_hull_meV_per_atom": 0, "magnetic_order": "none"}, "notes_on_the_results": {"notes": ["A strain of about 1% moves atoms by up to 0.32 Å, too far for the stresses to be taken as linear in it, so there are no reliable elastic constants. The crystal is very soft along that motion, or unstable. Atoms of the site O3, counting that element's sites in the structure's order, move furthest, one of them roughly along [110], under the strain ε₂ = −1%, ε₄ = +1.5% (x along a and y in the plane of a and b).", "A linear fit to the stresses all the same gives, in GPa, C₁₁ = 252, C₁₂ = 68.7, C₁₃ = 91.0, C₂₂ = 228, C₂₃ = 87.8, C₃₃ = 202, C₄₄ = 71.9, C₅₅ = 77.4, C₆₆ = 41.2, C₁₅ = −2.6, C₂₅ = 2.0, C₃₅ = −3.5, C₄₆ = 8.3 (atoms relaxed under strains of about 1%, x along a and y in the plane of a and b). Hill's mean of those gives a bulk modulus of 131 GPa and a shear modulus of 64.5 GPa. These numbers may be far off, and don't count as results."]}, "run_times": {"this_property": ["r²SCAN relaxation in a fixed cell for the elastic constants, 8 runs (20 atoms, 72 k-points): from 19 s (5 steps) to 37 s (8 steps) on 16 vCPUs (AMD EPYC), summing to 3.7 min."]}}